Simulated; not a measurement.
{"formula": "Ti4Rh5Al", "space_group": "P4/mmm", "property": "orbital make-up of the electronic states", "method": {"name": "r²SCAN, with Löwdin's projections of the states", "program": "our DFT code", "known_error": "In our tests on 61 crystals, our DFT code and VASP agreed within 0.05 eV on a centre and 1 point on a share nine times in ten, but another choice of orbitals often changes a share by 10 to 60% of itself, and typically moves a centre by 0.1 eV, or by 0.3 for an early metal's d and 0.7 for a metal's p."}, "notes": ["Our DFT code projects the states on free atoms' orbitals, made orthogonal by Löwdin's method, and our own script averages over energy, so counts and shares are approximate.", "A shell's centre is the mean energy of the middle 80% of its filled states, over all its element's atoms, and its marks are the means around their 10% and 90% points. Its count includes its share of the bonds, so a formally empty shell has one too.", "Energies are from the Fermi level, and states are counted down to −12 eV, or −17 for Ti 3d and Al 3p. A shell may have gaps between its marks, so its centre is a mean and needn't be a level. Weight in a distant band can pull a mark far out, and the centre too.", "Densities of states are of both spins, and are converged to about 5%, except beside narrow peaks and in dips. Those at the Fermi level are averaged over about 0.1 eV, so beside a steep edge they take in its tail.", "The rest of the states lies in shells that aren't named, such as most elements' outer s, or in no orbital, as between the atoms. Most metals' empty p shells aren't projected on, so their neighbours' counts and shares take in part of that weight."], "caution": "The crystal's structure or ground state is in some doubt; see the notes after the results.", "structure": {"cell": {"a": 2.947, "c": 16.608}, "sites": [["Ti", "2g", 0, 0, 0.1024], ["Ti", "2g", 0, 0, 0.3065], ["Rh", "1c", 0.5, 0.5, 0], ["Rh", "2h", 0.5, 0.5, 0.2051], ["Rh", "2h", 0.5, 0.5, 0.4067], ["Al", "1b", 0, 0, 0.5]], "relaxed_in": "r²SCAN", "starting_structure": "a calculated one from the Alexandria database"}, "values": {"filled_shells": {"Ti 3d": {"electrons_per_atom": 2.7, "centre_eV": -2.65, "lower_mark_eV": -4.8, "upper_mark_eV": -0.3}, "Rh 4d": {"electrons_per_atom": 8.3, "centre_eV": -3.46, "lower_mark_eV": -5.0, "upper_mark_eV": -1.8}, "Al 3p": {"electrons_per_atom": 2.2, "centre_eV": -4.32, "lower_mark_eV": -7.5, "upper_mark_eV": -1.1}}, "states_at_the_fermi_level_per_eV_per_atom": 1.01, "mean_states_per_eV_per_atom_in_ranges_from_the_fermi_level": {"−1.5 to 0 eV": 0.47, "−0.3 to 0 eV": 0.64, "0 to 0.3 eV": 1.06, "0 to 1.5 eV": 1.28}, "shares_at_the_fermi_level_percent": {"Ti 3d": 65, "Rh 4d": 26, "Al 3p": 1, "the rest": 8}, "states_at_the_fermi_level_per_eV_per_atom_of_its_element": {"Ti 3d": 1.63, "Rh 4d": 0.52, "Al 3p": 0.13}}, "ground_state": {"method": "r²SCAN", "program": "our DFT code", "energy_above_hull_meV_per_atom": 43, "magnetic_order": "antiferromagnetic", "kind_of_order_is_decided_in_this_method": false}, "notes_on_the_results": {"notes": ["Within 1.5 eV of the Fermi level the density of states, per eV and atom and averaged over about 0.1 eV, is highest (1.61) at +1.30 eV. Within 1.5 eV of the Fermi level it is lowest (0.33) at −1.10 eV.", "The remaining notes are on the crystal's structure and ground state.", "The magnetic order is undecided, since the lowest states are too close to rank with confidence. DFT often gives a metal weak moments that the real one lacks, so this one's may not be real."]}, "run_times": {"this_property": ["Our DFT code, r²SCAN single point with density of states (10 atoms, 432 k-points, 1,936-point k-mesh for the density of states, spin-polarised): 2.9 min on 16 vCPUs (AMD EPYC)."]}}